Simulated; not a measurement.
{"formula": "Ni2FeO2(BO3)", "space_group": "Pbam", "property": "band gap and magnetic moments under pressure", "method": {"name": "r²SCAN+U (U = 2.4 eV on Ni and 2.5 eV on Fe), from cells of slightly less and more volume with the shape and atoms relaxed, at 0 K", "program": "dft", "known_error": "In our tests of r²SCAN on nine mostly stiff crystals without moments, the gap's dE/d ln V was on average 1.0 eV from the measured one and its dE/dP 7 meV per GPa, though a soft crystal's error per GPa can be many times that, and those tests say nothing of a magnet's slopes."}, "notes": ["The remaining notes are on the crystal's structure and ground state.", "In our tests on oxides, the gap in r²SCAN with a U missed measured ones by 0.5 eV on average, and was about as often too wide as too narrow.", "r²SCAN+U can choose the wrong magnetic order, or give one to a crystal that really has none."], "caution": "Some of these results are doubtful; see the notes after them.", "values": {"gap_slope_with_pressure_meV_per_GPa": -8.3, "gap_slope_with_log_volume_eV": 1.57, "least_direct_gap_slope_with_log_volume_eV": 0.91, "log_moment_slope_with_log_volume": 0.08, "hydrostatic_bulk_modulus_GPa": 190}, "structure": {"cell": {"a": 9.234, "b": 12.253, "c": 3.001}, "sites": [["Ni", "2a", 0, 0, 0], ["Ni", "2d", 0, 0.5, 0.5], ["Ni", "4g", -0.0004, 0.2827, 0], ["Fe", "4h", 0.2385, 0.8857, 0.5], ["B", "4h", 0.2264, 0.14, 0.5], ["O", "4g", 0.1063, 0.8558, 0], ["O", "4g", 0.1168, 0.4235, 0], ["O", "4h", 0.1247, 0.641, 0.5], ["O", "4h", 0.1513, 0.2376, 0.5], ["O", "4h", 0.1502, 0.0426, 0.5]], "relaxed_in": "r²SCAN+U (U = 2.4 eV on Ni and 2.5 eV on Fe)", "starting_structure": "a measured one from the Crystallography Open Database"}, "ground_state": {"method": "r²SCAN+U", "program": "dft", "energy_above_hull_meV_per_atom": 0, "band_gap_eV": 1.84, "magnetic_order": "ferrimagnetic"}, "notes_on_the_results": {"notes": ["With 2% less and more volume (steps of 0.02 in ln V), and the shape and atoms relaxed, in the same magnetic order, the pressure changes by +3.96 and −3.63 GPa, which is a bulk modulus of 190 GPa. Each 1% of volume changes a by 0.30%, b by 0.26% and c by 0.44%.", "The r²SCAN+U gap changes by −33 meV when squeezed and by +30 meV when stretched, so dE/d ln V is 1.57 eV and dE/dP is −8.3 meV per GPa.", "The least direct gap changes by −22 meV when squeezed and by +15 meV when stretched, so its dE/d ln V is 0.91 eV and its dE/dP is −4.8 meV per GPa.", "The integral of the spin density's size, which is 0.95 μB per atom, changes by −0.17% when squeezed and by +0.17% when stretched, so d ln m/d ln V is 0.08. The net moment doesn't change.", "A slope of under 1 eV in the volume is within the method's error, so even its sign is unsure."]}, "run_times": {"this_property": ["r²SCAN+U relaxation in a fixed cell, 6 runs (36 atoms, 108 k-points, spin-polarised): from 50 s (2 steps) to 83 s (4 steps) on 16 vCPUs (AMD EPYC), summing to 6.6 min.", "r²SCAN+U single point with band energies, 3 runs (36 atoms, 108 k-points, bands at 36 k-points, spin-polarised): 37 to 39 s each on 16 vCPUs (AMD EPYC), summing to 1.9 min.", "Together these used 2.3 vCPU-hours."]}}